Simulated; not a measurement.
{"formula": "MgZr2As2", "space_group": "P4/mbm", "property": "Bader charges", "method": {"name": "r²SCAN, with Bader's analysis of the density", "program": "our DFT code", "known_error": "In our tests on over 100 crystals, our DFT code's and VASP's mean charges of an element differed by 0.01 e in the median, and by about 0.3 e at most, in perchlorates, where our DFT code's match a calculation with all the electrons."}, "notes": ["A Bader charge is not an oxidation state: in a salt it's usually smaller, and in an alloy it also counts how the atoms share the space.", "Our own script averages the atoms' charges, and gives any maximum of the density on a bond between two like atoms of a non-metal or metalloid to those atoms.", "Electrons between the atoms, as in an electride, count as an atom's unless the density has a maximum there."], "values": {"mean_charges_e": {"Mg": 1.24, "Zr": 1.3, "As": -1.92}, "mean_basin_volumes_Å3": {"Mg": 9.8, "Zr": 16.3, "As": 27.4}}, "structure": {"cell": {"a": 7.343, "c": 3.606}, "sites": [["Mg", "2a", 0, 0, 0], ["Zr", "4h", 0.1448, 0.6448, 0.5], ["As", "4g", 0.3496, 0.8496, 0]], "relaxed_in": "r²SCAN", "starting_structure": "a calculated one from the Alexandria database"}, "ground_state": {"method": "r²SCAN", "program": "our DFT code", "energy_above_hull_meV_per_atom": 106, "magnetic_order": "none"}, "run_times": {"this_property": ["Our DFT code, r²SCAN single point with Bader charges (10 atoms, 448 k-points): 18 s on 4 vCPUs (AMD EPYC)."]}}